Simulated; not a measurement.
{"formula": "TaFe4Ir", "space_group": "F-43m", "property": "electric field gradients and quadrupole couplings", "method": {"name": "r²SCAN", "program": "dft", "known_error": "In our tests on 74 crystals, none a known magnet or with a U, 83 quadrupole couplings lay typically 10% from the measured ones, but small ones can be far off, and in four salts with nearly degenerate d orbitals Fe's Mössbauer splittings were mostly 1.6 to 3 times too large."}, "notes": ["The gradients are for atoms at rest. Vzz is the tensor's principal value of largest size.", "Spin–orbit coupling is left out, which can move the gradients at and beside Ta and Ir. In our tests it moved some heavy elements' by next to nothing, and Bi's in Bi₂Se₃ by over half.", "The gradients are those of the magnetic state, whose order, uneven filling of the orbitals or slight distortion can give a site a gradient or an asymmetry that the structure's symmetry forbids. Where it makes a site's atoms differ, the largest is given.", "The remaining notes are on the crystal's structure and ground state.", "r²SCAN puts the magnetic metals Cr, Fe and Co too low in energy beside many of their compounds, so one that has been made can seem unstable, most of all where that element is among its competing phases.", "r²SCAN can give a metal moments that are too large, or that the real one lacks, and can choose the wrong order."], "values": {"sites": {"Ta": {"Vzz_1e21_V_per_m2": 0.0}, "Fe": {"Vzz_1e21_V_per_m2": -4.7, "asymmetry": 0.0, "Vzz_axis": "along ⟨111⟩"}, "Ir": {"Vzz_1e21_V_per_m2": 0.0}}}, "structure": {"cell": {"a": 6.765}, "sites": [["Ta", "4a", 0, 0, 0], ["Fe", "16e", 0.6249, 0.6249, 0.6249], ["Ir", "4c", 0.25, 0.25, 0.25]], "relaxed_in": "r²SCAN", "starting_structure": "a calculated one from the Alexandria database"}, "ground_state": {"method": "r²SCAN", "program": "dft", "energy_above_hull_meV_per_atom": 63, "magnetic_order": "ferrimagnetic"}, "notes_on_the_results": {"notes": ["Among the atoms of Fe, Vzz lies along 4 different directions.", "By Löwdin's projections, Fe's d orbitals hold 6.76 electrons, and dxy + dx²−y² − (dxz + dyz)/2 − dz² is −0.09, with z along the axis of Vzz. These counts move charge from anions to cations, so they compare only between sites with like neighbours, and to about 0.03 electron. A positive imbalance makes Vzz more positive, but uneven p orbitals, which aren't counted, often outweigh it."]}, "run_times": {"this_property": ["r²SCAN single point with electric field gradients, 2 runs (6 atoms, spin-polarised): 50 s (13×13×13 k-mesh) and 88 s (17×17×17 k-mesh) on 4 vCPUs (AMD EPYC).", "r²SCAN single point (6 atoms, 11×11×11 k-mesh, spin-polarised): 30 s on 4 vCPUs (AMD EPYC).", "Together these used 11 vCPU-minutes."]}}